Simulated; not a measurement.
{"formula": "CsVN2", "space_group": "Fd-3m", "property": "effective masses", "method": {"name": "r²SCAN without spin–orbit coupling or phonons, as the bare bands' conductivity masses, averaged over each edge's carriers at 300 K", "program": "The DFT code and BoltzTraP2 26.3.1", "known_error": "In our tests against HSE06 with spin–orbit coupling, r²SCAN's mean masses were 8% off for the electrons of 12 semiconductors and 13% off for the holes of nine, which were mostly too light."}, "notes": ["The distance to the next band is the least at one k-point, among the states within 0.1 eV of the edge."], "structure": {"origin_choice": 2, "cell": {"a": 8.316}, "sites": [["Cs", "8a", 0.125, 0.125, 0.125], ["V", "8b", 0.375, 0.375, 0.375], ["N", "16d", 0.5, 0.5, 0.5]], "relaxed_in": "r²SCAN", "starting_structure": "a calculated one from the Materials Project"}, "values": {"electron_mass_mₑ": 0.38, "electron_density_of_states_mass_mₑ": 0.71, "effective_density_of_conduction_states_at_300_K_per_cm3": 1.5e+19, "conduction_bottom_at": "Γ", "distance_to_the_next_conduction_band_eV": 0.0, "hole_mass_mₑ": 0.32, "hole_density_of_states_mass_mₑ": 2.9, "effective_density_of_valence_states_at_300_K_per_cm3": 1.3e+20, "valence_top_at": "L", "distance_to_the_next_valence_band_eV": 0.0}, "ground_state": {"method": "r²SCAN", "program": "dft", "energy_above_hull_meV_per_atom": 0, "magnetic_order": "none"}, "notes_on_the_results": {"notes": ["Two bands meet at the conduction bottom, to within 5 meV.", "The remaining notes are on the crystal's structure and ground state.", "At its size, the gap in r²SCAN is typically 20 to 40% too narrow, by our tests, and can be under half the real one."]}, "run_times": {"this_property": ["r²SCAN single point with band energies, 3 runs (8 atoms, 6×6×6 k-mesh): from 3 s (bands at 20 k-points) to 8 s (bands at 70 k-points) on 4 vCPUs (AMD EPYC), summing to 17 s.", "r²SCAN single point with band energies, 3 runs (8 atoms, 6×6×6 k-mesh): from 4 s to 11 s (both of those: bands at 320 k-points) on 16 vCPUs (AMD EPYC), summing to 25 s.", "BoltzTraP2, band interpolation and Boltzmann transport (8 atoms, 5 bands, 443 irreducible k-points): 12 s on 4 vCPUs (Intel Xeon).", "Together these used 8.6 vCPU-minutes."]}}